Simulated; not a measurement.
{"formula": "CdGeP2", "space_group": "I-42d", "property": "relaxed structure and ground state", "method": {"name": "r²SCAN", "program": "ABINIT 10.8.3", "in_general": "The crystal is relaxed with density functional theory in ABINIT, a plane-wave PAW code, using r²SCAN, a meta-GGA functional, with spin. DFT starts from a learned potential's guess (PET-MAD or PET-OMat) where that lies near the starting structure, and from the starting structure too where the guess goes far. A few collinear magnetic orders are tried wherever a moment survives, and the relaxation keeps the starting symmetry unless such an order lowers it. All this is at 0 K, for perfectly ordered crystals, without zero-point energy, spin–orbit coupling, a Hubbard U or long-range dispersion forces. ABINIT's PAW files are the JTH set, which was made with PBE."}, "structure": {"cell": {"a": 5.762, "c": 10.842}, "sites": [["Cd", "4a", 0, 0, 0], ["Ge", "4b", 0, 0, 0.5], ["P", "8d", 0.2832, 0.25, 0.125]], "relaxed_in": "r²SCAN", "starting_structure": "a measured one from the Crystallography Open Database", "before_relaxation": {"space_group": "I-42d", "cell": {"a": 5.738, "c": 10.765}, "sites": [["Cd", "4a", 0, 0, 0], ["Ge", "4b", 0, 0, 0.5], ["P", "8d", 0.2839, 0.25, 0.125]]}}, "values": {"volume_Å3_per_atom": 22.5, "density_g_per_cm3": 4.56, "formation_energy_eV_per_atom": -0.171, "band_gap_eV": 1.19, "least_direct_gap_eV": 1.19, "magnetic_order": "none"}, "measured": ["Measured at an unlisted temperature: a = 5.738 Å and c = 10.765 Å (Zeitschrift für Kristallographie 155, 319, 1981; COD 8103559). The relaxed volume is 1.6% larger. In the measured cell, the relaxed fractional coordinates put every atom within 0.01 Å of its measured place."], "notes_on_the_results": {"notes": ["Relaxed CdGeP₂: space group I-42d, 8 atoms in the primitive cell, 22.50 Å³ per atom, 4.56 g/cm³", "Neighbours: Cd has 4 P at 2.56 Å [CdP₄ tetrahedron, angles 106 to 116°]. Ge has 4 P at 2.34 Å [GeP₄ tetrahedron]. P has 2 Ge at 2.34 Å and 2 Cd at 2.56 Å. The shortest Cd–Cd distance is 3.96 Å, Cd–Ge 3.96 Å and Ge–Ge 3.96 Å.", "Formation energy: −0.171 eV per atom, from hcp Cd (space group P6_3/mmc), Ge (space group Fd-3m) and black P (space group Cmce; measured enthalpies start from red P or else from white P, which lies higher).", "Magnetism: no moments survive from a start with parallel spins.", "Band gap (r²SCAN): 1.19 eV, direct, at Γ."]}, "run_times": {"this_calculation": ["ABINIT, r²SCAN single point, 2 runs (8 atoms): 85 s (5×5×5 k-mesh) and 94 s (32 k-points, spin-polarised, light settings) on 16 vCPUs (Intel Xeon).", "The learned potential PET-OMat, finite-difference Hessian to precondition DFT's relaxation (8 atoms): 9 s on 4 vCPUs (AMD EPYC).", "ABINIT, r²SCAN relaxation (8 atoms, 32 k-points, 3 steps): 3.0 min on 16 vCPUs (Intel Xeon).", "ABINIT, r²SCAN single point with band energies (8 atoms, 75 k-points, bands at 41 k-points): 7.2 min on 16 vCPUs (Intel Xeon).", "Together these used 3.6 vCPU-hours."]}}